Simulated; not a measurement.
{"formula": "Ba2Pd", "space_group": "Pnnm", "property": "relaxed structure and formation energy", "method": {"name": "r²SCAN", "program": "dft", "known_error": "On alloys and other crystals with few anions or none in our tests, it missed measured formation enthalpies by 0.05 eV per atom and volumes by 1.5% on average. Its competing phases and elements may have used any of our builds. Put on one zero, their energies agreed within 0.13 meV per atom in nine of ten, but about one magnetic run in fifty ended in another state."}, "notes": ["A learned potential took the relaxation's first steps, and DFT finished it. No distortion of lower symmetry was looked for, except any that an order of spins or orbitals brings, so the crystal may be unstable against one.", "The hull is built from a list of measured and predicted phases of these elements, in the same method. Most of those were relaxed by a learned potential and then loosely by DFT, which in a few left the potential's cell as it was.", "In our tests the cohesive energies of 22 transition metals missed by 0.4 eV per atom on average, and a compound carries its elements' errors in proportion.", "The states at the Fermi level are averaged over about 0.1 eV.", "The formation energy is relative to bcc Ba and fcc Pd (ferromagnetic in r²SCAN, unlike the real metal; the moments lower that metal by about 10 meV per Pd atom)."], "structure": {"cell": {"a": 7.565, "b": 7.617, "c": 4.681}, "sites": [["Ba", "4g", 0.2895, 0.3081, 0], ["Pd", "2a", 0, 0, 0]], "relaxed_in": "r²SCAN", "before_relaxation": {"source": "a calculated one from the Open Quantum Materials Database", "space_group": "Pnnm", "cell": {"a": 7.505, "b": 7.663, "c": 4.677}, "sites": [["Ba", "4g", 0.2713, 0.3256, 0], ["Pd", "2a", 0, 0, 0]]}}, "values": {"formation_energy_eV_per_atom": -0.452, "energy_above_hull_meV_per_atom": 0, "cohesive_energy_eV_per_atom": 3.18, "band_gap_eV": 0.0, "states_at_fermi_level_per_eV_per_atom": 0.33, "unenhanced_sommerfeld_coefficient_mJ_per_K2_per_mol_of_atoms": 0.79, "density_g_per_cm3": 4.69, "volume_Å3_per_atom": 44.96, "magnetic_order": "none", "dimensions_of_bonding": 3, "is_polar": false, "nearest_neighbours_Å": {"Ba–Pd": 3.19}, "neighbours": {"Ba": "3 Pd (2 at 3.19 and 1 at 3.21 Å)", "Pd": "6 Ba (4 at 3.19 and 2 at 3.21 Å) [octahedron, angles 85 to 95°]"}, "lowest_mixture_of_other_formulas": [{"formula": "Ba3Pd2", "space_group": "R-3", "share_of_atoms": 0.606, "formation_energy_eV_per_atom": -0.5, "structure_is_by_analogy": true}, {"formula": "Ba10Pd3", "space_group": "C2", "share_of_atoms": 0.394, "formation_energy_eV_per_atom": -0.328, "structure_is_from": "our own calculations"}], "energy_above_that_mixture_meV_per_atom": -20}, "notes_on_the_results": {"notes": ["Another structure of this formula, one from OQMD in space group R3m, is level with the crystal, and its volume is about 3% larger.", "Another structure of this formula, one from the Materials Project in space group Pnma, lies 81 meV per atom above the crystal.", "No lower state came from starting with parallel spins."]}, "run_times": {"relaxation_and_ground_state": ["The learned potential PET-MAD, first guess at the structure, which DFT may not use (6 atoms): 11 s on 4 vCPUs (Intel Xeon).", "r²SCAN single point, 4 runs (6 atoms): from 10 s (128 k-points, light settings) to 19 s (128 k-points, spin-polarised, light settings) on 4 vCPUs (AMD EPYC), summing to 60 s.", "r²SCAN relaxation, 2 runs (6 atoms): 17 s (160 k-points, 6 steps) and 19 s (320 k-points, 5 steps) on 16 vCPUs.", "r²SCAN relaxation (6 atoms, 144 k-points, 7 steps): 30 s on 4 vCPUs (AMD EPYC).", "r²SCAN single point with band energies (6 atoms, 160 k-points, bands at 141 k-points): 8 s on 16 vCPUs (AMD EPYC).", "Together these used 18 vCPU-minutes."]}}